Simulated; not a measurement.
{"formula": "C21H30AuF6Sb", "space_group": "R3", "property": "refractive index and optical absorption", "method": {"name": "r²SCAN+rVV10 by independent particles, moved to HSE06's gap, without excitons, local fields, phonons or spin–orbit coupling", "program": "dft", "known_error": "In our tests on three crystals of molecules or rare-gas atoms the refractive index was 6 to 9% too high, partly because their relaxed cells are denser than the measured ones."}, "notes": ["If p, d or f levels of Au and Sb form a band edge, spin–orbit coupling mixes them, which can brighten a weak or forbidden transition, though not one that parity forbids, and can shrink the spread between polarisations.", "The onsets rest on HSE06's gap, which is too narrow in such crystals, and leave out excitons, which lower a real edge and so take back much of that error, or reverse it. In our two tests, that gap lay 0.3 and 0.4 eV above the measured edge of absorption.", "The remaining notes are on the crystal's structure and ground state.", "In a crystal of molecules, the gap in r²SCAN+rVV10 was typically 35 to 45% narrower than by G₀W₀ in our tests."], "structure": {"cell": {"a": 11.195, "c": 13.981}, "sites": [["Au", "3a", 0, 0, 0.0028], ["C", "9b", -0.0014, 0.2483, 0.5828], ["C", "9b", 0.0793, 0.4072, 0.5676], ["C", "9b", 0.0996, 0.8855, 0.602], ["C", "9b", 0.1088, 0.7509, 0.5955], ["C", "9b", 0.1349, 0.4618, 0.6664], ["C", "9b", 0.1922, 0.7589, 0.6827], ["C", "9b", 0.2075, 0.4234, 0.5152], ["Sb", "3a", 0, 0, 0.2925], ["H", "9b", 0.01, 0.6866, 0.9201], ["H", "9b", 0.0199, 0.4481, 0.5334], ["H", "9b", 0.0302, 0.8836, 0.5465], ["H", "9b", 0.0648, 0.2616, 0.0552], ["H", "9b", 0.0596, 0.8952, 0.6711], ["H", "9b", 0.1146, 0.3722, 0.3075], ["H", "9b", 0.1356, 0.4107, 0.1847], ["H", "9b", 0.1362, 0.0884, 0.8338], ["H", "9b", 0.1466, 0.7246, 0.7529], ["H", "9b", 0.1811, 0.3633, 0.4492], ["F", "9b", 0.0625, 0.9049, 0.2132], ["F", "9b", 0.1593, 0.066, 0.3701]], "relaxed_in": "r²SCAN+rVV10", "starting_structure": "a measured one from the Crystallography Open Database"}, "values": {"refractive_index_at_long_wavelengths": 1.69, "electronic_permittivity": 2.86, "refractive_index_at_589_nm": 1.72, "refractive_index_at_589_nm_by_polarisation": {"across c": 1.75, "along c": 1.64}, "birefringence_at_long_wavelengths": 0.096, "birefringence_at_589_nm": 0.11, "abbe_number": 41, "onset_of_direct_absorption_at_1_per_μm_eV": 4.84, "onset_above_band_gap_eV": 0.15, "onset_of_direct_absorption_at_10_per_μm_eV": 6.06, "direct_absorption_at_589_nm_per_μm": 0, "efficiency_of_an_ideal_solar_cell_0.5_μm_thick_by_direct_absorption_percent": 0.0}, "ground_state": {"method": "r²SCAN+rVV10", "program": "dft", "energy_above_hull_meV_per_atom": 124, "magnetic_order": "none"}, "notes_on_the_results": {"notes": ["Every transition is moved up by 0.80 eV, which makes the least direct gap 4.71 eV, as in HSE06. That is also its band gap, to within 0.02 eV.", "The transition across r²SCAN+rVV10's least direct gap, at Γ, is weak: its Kane energy 2|p|²/m is 0.14 eV, as a mean over polarisations (0.21 across c and 0.00 along c). That is summed over the 2 transitions within about 0.03 eV of the lowest. The first transition at that point whose mean Kane energy is 1 eV or more lies 1.39 eV higher.", "Some polarisation reaches 1 per μm at 4.81 eV, and at 4.97 eV all of them do, a spread of 0.16 eV. By axis, it is first reached at 4.81 eV across c and 4.97 eV along c.", "Up to 12 eV, the mean ε₂, smoothed by 0.1 eV, has 5 peaks, of which the lowest in energy and the most prominent are 7.3 at 6.2 eV, 2.0 at 7.6 eV, 1.4 at 9.0 eV and 3.4 at 11.1 eV."]}, "run_times": {"this_property": ["HSE06 single point with band energies (59 atoms, 3×3×3 k-mesh, bands at 4 k-points): 3.6 min on 16 vCPUs (Intel Xeon).", "r²SCAN+rVV10 single point with independent-particle optics (59 atoms, 32 k-points, 226 bands, k·p interpolation between the k-points): 61 s on 16 vCPUs (Intel Xeon).", "r²SCAN+rVV10 single point with independent-particle optics (59 atoms, 32 k-points, 1 k-point for the optics, 85 empty bands): 15 s on 16 vCPUs (AMD EPYC).", "Together these used 77 vCPU-minutes."]}}